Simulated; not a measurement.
{"formula": "CdMnH2Cl8", "space_group": "C2/m", "property": "electric field gradients and quadrupole couplings", "method": {"name": "r²SCAN+U+rVV10 (U = 1.7 eV on Mn)", "program": "dft", "known_error": "In our tests on 74 crystals, none a known magnet or with a U, 83 quadrupole couplings lay typically 10% from the measured ones, but small ones can be far off, and in four salts with nearly degenerate d orbitals Fe's Mössbauer splittings were mostly 1.6 to 3 times too large."}, "notes": ["The gradients are for atoms at rest. Vzz is the tensor's principal value of largest size. A coupling is the size of eQVzz/h, for the isotope's tabulated quadrupole moment Q (Stone, IAEA, INDC(NDS)-0833, 2021). A site's number counts its element's sites in the structure's order.", "The gradients are those of the magnetic state, whose order, uneven filling of the orbitals or slight distortion can give a site a gradient or an asymmetry that the structure's symmetry forbids. Where it makes a site's atoms differ, the largest is given. An NQR line leaves out the hyperfine field of that order, which would split it.", "Our tests had no ²H.", "The remaining notes are on the crystal's structure and ground state.", "In our tests on five chlorides and bromides, the gap in r²SCAN with a U was up to 1.5 eV too narrow.", "r²SCAN+U+rVV10 can choose the wrong magnetic order, or give one to a crystal that really has none."], "caution": "Some of these results are doubtful; see the notes after them.", "values": {"sites": {"Cd": {"Vzz_1e21_V_per_m2": 5.27, "asymmetry": 0.99}, "Mn": {"Vzz_1e21_V_per_m2": -3.55, "asymmetry": 0.14, "isotope": "55Mn", "quadrupole_coupling_size_MHz": 28.3, "highest_NQR_line_MHz": 8.46}, "H": {"Vzz_1e21_V_per_m2": 1.53, "asymmetry": 0.08, "isotope": "2H", "quadrupole_coupling_size_MHz": 0.106, "highest_NQR_line_MHz": 0.081}, "Cl1": {"Vzz_1e21_V_per_m2": 19.9, "asymmetry": 0.51, "Vzz_axis": "at 76° to the line to its nearest atom, an H", "isotope": "35Cl", "quadrupole_coupling_size_MHz": 39.4, "highest_NQR_line_MHz": 20.5}, "Cl2": {"Vzz_1e21_V_per_m2": 22.9, "asymmetry": 0.51, "Vzz_axis": "along c (towards a neighbouring H)", "isotope": "35Cl", "quadrupole_coupling_size_MHz": 45.3, "highest_NQR_line_MHz": 23.6}, "Cl3": {"Vzz_1e21_V_per_m2": 17.4, "asymmetry": 0.82, "Vzz_axis": "towards a neighbouring Mn", "isotope": "35Cl", "quadrupole_coupling_size_MHz": 34.3, "highest_NQR_line_MHz": 19.0}}}, "structure": {"cell": {"a": 9.789, "b": 7.458, "c": 7.168, "beta": 91.61}, "sites": [["Cd", "2a", 0, 0, 0], ["Mn", "2c", 0, 0, 0.5], ["H", "4i", 0.2653, 0, 0.7914], ["Cl", "4i", 0.2322, 0, 0.5164], ["Cl", "4i", 0.2768, 0, 0.979], ["Cl", "8j", 0.0038, 0.2225, 0.2769]], "relaxed_in": "r²SCAN+U+rVV10 (U = 1.7 eV on Mn)", "starting_structure": "a calculated one from the Alexandria database"}, "ground_state": {"method": "r²SCAN+U+rVV10", "program": "dft", "energy_above_hull_meV_per_atom": 35, "magnetic_order": "ferromagnetic", "kind_of_order_is_decided_in_this_method": false}, "notes_on_the_results": {"notes": ["By Löwdin's projections, Cl1's p orbital along the axis of Vzz holds 1.59 electrons, and the two across it 1.90 each on average; Cl2's p orbital along the axis of Vzz holds 1.46 electrons, and the two across it 1.95 each on average; Cl3's p orbital along the axis of Vzz holds 1.63 electrons, and the two across it 1.91 each on average. These counts move charge from anions to cations, so they compare only between sites with like neighbours, and to about 0.03 electron. In our tests such counts followed large changes of a gradient, but not always those of about 10%.", "Where the asymmetry is near 1, Vzz's sign and axis say little.", "The remaining notes are on the crystal's structure and ground state.", "The crystal's relaxation moved far from the starting structure.", "The crystal's relaxation began in space group P-1 with 12 atoms in the primitive cell, and ended within 0.03 Å of the higher symmetry of space group C2/m.", "The magnetic order is undecided, since the lowest states are too close to rank with confidence.", "The gap depends on the order: in r²SCAN+U+rVV10 and on the same k-points, another state, with opposed spins and no net moment, has a gap that is 0.07 eV wider."]}, "run_times": {"this_property": ["r²SCAN+U+rVV10 single point with electric field gradients (12 atoms, 144 k-points, spin-polarised): 33 s on 16 vCPUs (Intel Xeon).", "r²SCAN+U+rVV10 single point (12 atoms, 144 k-points, spin-polarised): 49 s on 16 vCPUs (Intel Xeon).", "Together these used 22 vCPU-minutes."]}}